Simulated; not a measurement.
{"formula": "CuInS2", "space_group": "I-42d", "property": "point defect", "of": {"defect": "N on S's site"}, "method": {"name": "r²SCAN supercell at one k-point, searched from several starting structures in PBEsol, corrected for its size, and set against HSE06's band edges", "program": "VASP 6.6.1, with our DFT code for the band edges and the permittivity, and pydefect 0.10.1 for the correction", "known_error": "Twenty-four acceptors' levels were 0.26 eV from measured ones on average, and mostly too deep; formation energies were 0.5 eV off for Schottky and Frenkel pairs, nearly all in halides, and a like calculation of neutral oxygen vacancies was 0.8 eV off."}, "notes": ["N₂ is taken as no richer than at 1000 K and 1 bar, and all else is at 0 K.", "Only the nearest neighbours are listed, so longer bonds may be left out.", "The remaining notes are on the crystal's structure and ground state.", "r²SCAN puts Cu's and Ag's filled d levels too high, so such a compound's gap is typically 0.6 to 1.1 eV too narrow, and can close."], "caution": "Some of these results are doubtful; see the notes after them.", "values": {"host_band_gap_eV": 1.19, "stable_charges": [0, -1], "further_charges_may_be_stable": true, "transition_levels": [{"charges": "0/-1", "above_valence_band_eV": null, "below_conduction_band_eV": null}], "formation_energy_with_fermi_level_at_valence_band_top_eV": {"0": null, "-1": 3.16}, "formation_energy_with_fermi_level_in_mid_gap_eV": null, "growth_for_these_energies": {"favours_the_defect": "most", "chemical_potentials_from_elements_at_0_K_eV": {"N": -1.03, "S": -1.16}, "in_equilibrium_with": ["elemental Cu", "N₂ gas at 1000 K and 1 bar", "solid InS from the Materials Project"]}, "unpaired_electrons": {"0": 1, "-1": 0}}, "structure": {"cell": {"a": 5.522, "c": 11.131}, "sites": [["Cu", "4a", 0, 0, 0], ["In", "4b", 0, 0, 0.5], ["S", "8d", 0.2217, 0.25, 0.125]], "relaxed_in": "r²SCAN", "starting_structure": "a measured one from the Crystallography Open Database"}, "ground_state": {"method": "r²SCAN", "program": "our DFT code", "energy_above_hull_meV_per_atom": 0, "magnetic_order": "none"}, "notes_on_the_results": {"notes": ["Charges from +1 to −1 were calculated, in a supercell of 48 atoms whose images lie 10.4 Å apart. There, at one mean-value k-point, away from Γ, VASP relaxed six defect structures with PBEsol, and then, with r²SCAN, the best at each charge that the defect held. A relaxation stops, often at its first step in the second functional, once it is predicted to gain under 4 meV more in the first or 8 meV in the second, and that gain is counted. One that runs out of steps may have up to 50 meV left. The size correction (after Kumagai and Oba) uses a static permittivity of 11.0 to 11.5 by axis, from our DFT code's perturbation theory with r²SCAN. That functional gives this crystal a direct gap of only 0.36 eV, so the permittivity is a rough one, from a coarse k-mesh that avoids the points of high symmetry.", "Aligned by the mean electrostatic potential, HSE06's valence-band top lies 0.69 eV below r²SCAN's, and its conduction-band bottom 0.13 eV above r²SCAN's, whose gap is 0.38 eV with the supercell's settings. Unless it is said below, a deep level stays put while those edges move, so its depth changes by that edge's shift.", "It isn't clear whether one of its orbitals shifts with a band edge from r²SCAN to HSE06, which leaves its acceptor level (between 0.41 and 0.73 eV above the valence-band top) unsettled.", "At a charge of −1, it has 2 Cu at 1.97 Å and 2 In at 2.11 Å, where S had 2 Cu at 2.31 Å and 2 In at 2.49 Å. At a charge of 0, with one unpaired electron and 54% of the atoms' spin on two Cu and one N, it has 2 Cu at 1.97 Å and 2 In at 2.13 Å, where S had 2 Cu at 2.31 Å and 2 In at 2.49 Å.", "At a charge of −1 the defect can capture a hole from the valence-band top, which frees 0.73 eV. Its luminescence isn't settled, since its level (0/−1) turns on whether one of its orbitals moves with a band edge, which is in doubt, so these numbers are only for information. The atoms then move, by 1.2 amu^½ Å in mass-weighted distance, and give 0.08 eV to phonons, so the emission peaks at 0.65 eV. Of that relaxation, 0.05 eV is the correction for the cell's size, mostly for the ions' polarisation beyond it. The motion and its forces are only those within the cell. They relax too little within the cell for the phonons' energy to be told from noise, but by a classical estimate the band is 0.15 eV wide at half its height at 300 K. As it came, that energy is 23 meV, for a Huang–Rhys factor of 3.5, which is only for information. The two states' parabolas cross 1.3 eV up, which is the classical barrier to capture without light. Any error in HSE06's gap passes into these energies.", "These numbers aren't settled, and are only for information. With the Fermi level at the valence-band top, the formation energy came out at 2.43 eV at a charge of 0. Counted from the valence-band top, the runs put the level (0/−1) at 0.73 eV. In mid-gap the formation energy came out at 2.43 eV.", "With the Fermi level at the valence-band top, the formation energy is 3.55 eV at a charge of +1. By these runs that charge is never stable, and in a larger cell the defect may not keep it."]}, "run_times": {"this_property": ["Our DFT code, r²SCAN single point (8 atoms, 75 k-points): 6 s on 4 vCPUs (AMD EPYC).", "Our DFT code, HSE06 single point (8 atoms, 5×5×5 k-mesh): 32 s on 16 vCPUs (AMD EPYC).", "Our DFT code, r²SCAN single point with band energies (8 atoms, 147 k-points, bands at 4 k-points): 9 s on 4 vCPUs (AMD EPYC).", "Our DFT code, r²SCAN DFPT permittivity and Born charges with their ground state (8 atoms, 75 k-points): 8.7 min on 4 vCPUs (AMD EPYC).", "Our DFT code, r²SCAN DFPT Γ-point phonons with their ground state (8 atoms, 75 k-points): 4.8 min on 16 vCPUs (AMD EPYC).", "pydefect, finite-size charge corrections, 11 runs: 1 to 3 s each on 4 vCPUs, summing to 21 s.", "Its runs, timed or not, include those on the perfect crystal, and any on an element, but not those behind its hull of competing phases."]}}